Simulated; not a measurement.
{"series": "Ions by the loss of NEtMe from Ga(NEtMe)X2, in the gas", "what_changes": "the ligand X", "about": "These values are gathered from the members' own records, and the series may have further members that aren't given here. A pair of members is compared in the methods that have both. The methods disagree on it if two put it in opposite orders, each by more than any stated margin, and it's otherwise too close to tell if one is within that margin. Signs are counted likewise. A percentage is null where the mean size is within the margin. Agreement between methods doesn't show that they're right.", "quantities": [{"quantity": "the threshold at 0 K of dissociative attachment, with the electron on what is lost, in eV", "methods_and_checks": ["A threshold is the least energy that an electron has to bring for the parts at rest, with no barrier or resonance calculated, and a negative one means that the step gives out energy. Single points in PySCF, in a triple-zeta basis with diffuse functions (quadruple zeta for CCSD(T)), on ωB97X-D3(BJ) structures, with a shared spin–orbit shift and, unless the value is vertical, zero-point energy. A member may never have been made. Each ion has the lowest form that any start reached. Other isomers weren't searched for, and may lie lower. Thresholds of attachment aren't checked against measurements."], "members": [{"member": "e⁻ + GaH2(NEtMe) → GaH2 + NEtMe⁻ (X = H)", "ωB97M-V": 2.8, "PBE0-D3(BJ)": 2.76, "r²SCAN-D4": 2.68, "B2GP-PLYP-D3(BJ)": 2.92, "CCSD(T)": 2.92}, {"member": "e⁻ + GaMe2(NEtMe) → GaMe2 + NEtMe⁻ (X = Me)", "ωB97M-V": 2.8, "PBE0-D3(BJ)": 2.74, "r²SCAN-D4": 2.65, "B2GP-PLYP-D3(BJ)": 2.89, "CCSD(T)": 2.93}, {"member": "e⁻ + GaCl2(NEtMe) → GaCl2 + NEtMe⁻ (X = Cl)", "ωB97M-V": 2.54, "PBE0-D3(BJ)": 2.49, "r²SCAN-D4": 2.37, "B2GP-PLYP-D3(BJ)": 2.66, "CCSD(T)": 2.7}], "agreement": {"margin": 0.05, "all methods": {"on_each_member's_sign": {"agree": 3, "disagree": 0}, "on_each_pair's_order": {"agree": 2, "disagree": 0, "too_close_to_tell": 1}}, "PBE0-D3(BJ) against ωB97M-V": {"on_each_member's_sign": {"agree": 3, "disagree": 0}, "on_each_pair's_order": {"agree": 2, "disagree": 0, "too_close_to_tell": 1}, "mean_difference": -0.05, "mean_absolute_difference_as_percent_of_the_mean_size": 1.8, "mean_absolute_difference_in_changes_between_members_as_percent_of_their_mean_size": 7.7}, "r²SCAN-D4 against ωB97M-V": {"on_each_member's_sign": {"agree": 3, "disagree": 0}, "on_each_pair's_order": {"agree": 2, "disagree": 0, "too_close_to_tell": 1}, "mean_difference": -0.147, "mean_absolute_difference_as_percent_of_the_mean_size": 5.4, "mean_absolute_difference_in_changes_between_members_as_percent_of_their_mean_size": 19.2}, "B2GP-PLYP-D3(BJ) against ωB97M-V": {"on_each_member's_sign": {"agree": 3, "disagree": 0}, "on_each_pair's_order": {"agree": 2, "disagree": 0, "too_close_to_tell": 1}, "mean_difference": 0.11, "mean_absolute_difference_as_percent_of_the_mean_size": 4.1, "mean_absolute_difference_in_changes_between_members_as_percent_of_their_mean_size": 11.5}, "CCSD(T) against ωB97M-V": {"on_each_member's_sign": {"agree": 3, "disagree": 0}, "on_each_pair's_order": {"agree": 2, "disagree": 0, "too_close_to_tell": 1}, "mean_difference": 0.137, "mean_absolute_difference_as_percent_of_the_mean_size": 5.0, "mean_absolute_difference_in_changes_between_members_as_percent_of_their_mean_size": 15.4}}}, {"quantity": "the threshold at 0 K of dissociative ionisation, in eV", "methods_and_checks": ["A threshold is the least energy that an electron has to bring for the parts at rest, with no barrier or resonance calculated, and a negative one means that the step gives out energy. Single points in PySCF, in a triple-zeta basis with diffuse functions (quadruple zeta for CCSD(T)), on ωB97X-D3(BJ) structures, with a shared spin–orbit shift and, unless the value is vertical, zero-point energy. A member may never have been made. Each ion has the lowest form that any start reached. Other isomers weren't searched for, and may lie lower. The check that follows covers only the members that are marked as within it. On 16 measured thresholds of dissociative ionisation (of halomethanes, three hydrides and three carbonyls), ωB97M-V is off by a mean of 0.25 eV (2.1%), which passes the limit of 3% that was set beforehand, as do its trends."], "members": [{"member": "e⁻ + GaH2(NEtMe) → GaH2⁺ + NEtMe + 2 e⁻ (X = H)", "ωB97M-V": 10.32, "PBE0-D3(BJ)": 10.3, "r²SCAN-D4": 10.35, "B2GP-PLYP-D3(BJ)": 10.44, "CCSD(T)": 10.55}, {"member": "e⁻ + GaMe2(NEtMe) → GaMe2⁺ + NEtMe + 2 e⁻ (X = Me)", "ωB97M-V": 9.25, "PBE0-D3(BJ)": 9.14, "r²SCAN-D4": 9.15, "B2GP-PLYP-D3(BJ)": 9.33, "CCSD(T)": 9.51}, {"member": "e⁻ + GaCl2(NEtMe) → GaCl2⁺ + NEtMe + 2 e⁻ (X = Cl)", "ωB97M-V": 11.23, "PBE0-D3(BJ)": 11.16, "r²SCAN-D4": 11.15, "B2GP-PLYP-D3(BJ)": 11.33, "CCSD(T)": 11.44}], "agreement": {"margin": 0.05, "all methods": {"on_each_member's_sign": {"agree": 3, "disagree": 0}, "on_each_pair's_order": {"agree": 3, "disagree": 0}}, "PBE0-D3(BJ) against ωB97M-V": {"on_each_member's_sign": {"agree": 3, "disagree": 0}, "on_each_pair's_order": {"agree": 3, "disagree": 0}, "mean_difference": -0.0667, "mean_absolute_difference_as_percent_of_the_mean_size": 0.6, "mean_absolute_difference_in_changes_between_members_as_percent_of_their_mean_size": 4.5}, "r²SCAN-D4 against ωB97M-V": {"on_each_member's_sign": {"agree": 3, "disagree": 0}, "on_each_pair's_order": {"agree": 3, "disagree": 0}, "mean_difference": -0.05, "mean_absolute_difference_as_percent_of_the_mean_size": 0.7, "mean_absolute_difference_in_changes_between_members_as_percent_of_their_mean_size": 6.6}, "B2GP-PLYP-D3(BJ) against ωB97M-V": {"on_each_member's_sign": {"agree": 3, "disagree": 0}, "on_each_pair's_order": {"agree": 3, "disagree": 0}, "mean_difference": 0.1, "mean_absolute_difference_as_percent_of_the_mean_size": 1.0, "mean_absolute_difference_in_changes_between_members_as_percent_of_their_mean_size": 2.0}, "CCSD(T) against ωB97M-V": {"on_each_member's_sign": {"agree": 3, "disagree": 0}, "on_each_pair's_order": {"agree": 3, "disagree": 0}, "mean_difference": 0.233, "mean_absolute_difference_as_percent_of_the_mean_size": 2.3, "mean_absolute_difference_in_changes_between_members_as_percent_of_their_mean_size": 2.5}}}, {"quantity": "the threshold at 0 K of dissociative attachment, with the electron on what remains, in eV", "methods_and_checks": ["A threshold is the least energy that an electron has to bring for the parts at rest, with no barrier or resonance calculated, and a negative one means that the step gives out energy. Single points in PySCF, in a triple-zeta basis with diffuse functions (quadruple zeta for CCSD(T)), on ωB97X-D3(BJ) structures, with a shared spin–orbit shift and, unless the value is vertical, zero-point energy. A member may never have been made. Each ion has the lowest form that any start reached. Other isomers weren't searched for, and may lie lower. Thresholds of attachment aren't checked against measurements."], "members": [{"member": "e⁻ + GaH2(NEtMe) → GaH2⁻ + NEtMe (X = H)", "ωB97M-V": 2.18, "PBE0-D3(BJ)": 2.14, "r²SCAN-D4": 2.08, "B2GP-PLYP-D3(BJ)": 2.41, "CCSD(T)": 2.35}, {"member": "e⁻ + GaMe2(NEtMe) → GaMe2⁻ + NEtMe (X = Me)", "ωB97M-V": 2.39, "PBE0-D3(BJ)": 2.35, "r²SCAN-D4": 2.26, "B2GP-PLYP-D3(BJ)": 2.53, "CCSD(T)": 2.51}, {"member": "e⁻ + GaCl2(NEtMe) → GaCl2⁻ + NEtMe (X = Cl)", "ωB97M-V": -0.01, "PBE0-D3(BJ)": 0.0, "r²SCAN-D4": -0.07, "B2GP-PLYP-D3(BJ)": 0.2, "CCSD(T)": 0.23}], "agreement": {"margin": 0.05, "all methods": {"on_each_member's_sign": {"agree": 2, "disagree": 1}, "on_each_pair's_order": {"agree": 3, "disagree": 0}}, "PBE0-D3(BJ) against ωB97M-V": {"on_each_member's_sign": {"agree": 2, "disagree": 0, "too_close_to_tell": 1}, "on_each_pair's_order": {"agree": 3, "disagree": 0}, "mean_difference": -0.0233, "mean_absolute_difference_as_percent_of_the_mean_size": 2.0, "mean_absolute_difference_in_changes_between_members_as_percent_of_their_mean_size": 2.1}, "r²SCAN-D4 against ωB97M-V": {"on_each_member's_sign": {"agree": 2, "disagree": 0, "too_close_to_tell": 1}, "on_each_pair's_order": {"agree": 3, "disagree": 0}, "mean_difference": -0.0967, "mean_absolute_difference_as_percent_of_the_mean_size": 6.3, "mean_absolute_difference_in_changes_between_members_as_percent_of_their_mean_size": 2.9}, "B2GP-PLYP-D3(BJ) against ωB97M-V": {"on_each_member's_sign": {"agree": 2, "disagree": 0, "too_close_to_tell": 1}, "on_each_pair's_order": {"agree": 3, "disagree": 0}, "mean_difference": 0.193, "mean_absolute_difference_as_percent_of_the_mean_size": 12.7, "mean_absolute_difference_in_changes_between_members_as_percent_of_their_mean_size": 3.8}, "CCSD(T) against ωB97M-V": {"on_each_member's_sign": {"agree": 2, "disagree": 0, "too_close_to_tell": 1}, "on_each_pair's_order": {"agree": 3, "disagree": 0}, "mean_difference": 0.177, "mean_absolute_difference_as_percent_of_the_mean_size": 11.6, "mean_absolute_difference_in_changes_between_members_as_percent_of_their_mean_size": 5.0}}}]}